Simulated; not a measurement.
{"material": "amorphous SiO₂/largely crystalline HfO₂ with an oxide layer of 75% Ga and 25% Pr", "family": "dipole layers between amorphous silica and largely crystalline hafnia", "design": {"dopant": "Ga", "codopant": "Pr", "share": 25}, "added_cations_1e14_per_cm2": {"Ga": 5.44, "Pr": 1.81}, "method": "Learned potentials made this structure. NEP89 quenched the two films, and PET-MAD relaxed them, and then, with every mass set to 25 u, melted the middle of the stack at 5000 K, held it at 3200 K for 4.5 ps, cooled it to 1400 K in 9 ps and then to 100 K, and relaxed it. r²SCAN in our DFT code at 500 eV (PAW, Γ point, dipole correction) then relaxed it for up to 12 steps, towards 0.12 eV/Å. Atoms tagged 0 stayed where the potentials put them, and those tagged 2 moved as one body. The undoped stacks' and crystalline oxides' values were calculated beforehand in our DFT code, with the same PAW files. A threshold shift is the vacuum step of a blank, which is the same stack with a layer of HfO₂, less this stack's. The learned potential is poor for open 4f shells, so it melted La in place of Pr, and only the DFT relaxation tells the two apart. There Pr is trivalent, with its 4f electrons held in the core, so their levels are left out of the gap.", "check_against_measurements": "This method missed its check: for six elements, differences between mean shifts were 0.32 V off, where 0.25 was allowed and predicting no change gives 0.44. That supports a large change's direction, and not its size. The other quantities are unchecked. No measured shift was compared for Ga. No measured shift was compared for Pr.", "limits": "There is no silicon channel, gate metal or fixed charge, and the layer was put at the interface by hand. The potentials have no explicit long-range electrostatics. PET-MAD's energies favour large dipoles more than r²SCAN's do, so it probably exaggerates differences between layers. The slab's free faces can set its gap. The melt's height is fixed by an assumed volume for each oxide, which the added thickness mostly repeats.", "note": "This is one small glass. Its step scatters from glass to glass by 0.6 to 1.2 V, depending on the layer, so only the mean of many is a prediction. A state's shares are as our DFT code divides it among the atoms, and another division would give other shares.", "caution": "Some of these results are doubtful; see the notes after them.", "zero_of_the_shifts": "The blank only adds HfO₂ to HfO₂, which should shift nothing, yet its vacuum step lies 0.26 ± 0.05 V from that of the stack with no layer, for an unknown cause. So the zero of these shifts is unsure by about that much, and those from the blank were mostly more negative than the measured ones. This layer's mean shift is negative from the blank and positive from the stack with no layer, so the calculation doesn't show which way it moves a threshold.", "threshold_shift_of_all_cells_V": {"mean": -0.034, "standard_error": 0.068, "cells": 127, "mean_from_the_stack_with_no_layer": 0.227}, "r2SCAN": {"vacuum_step_hafnia_less_silica_eV": -0.715, "slab_gap_eV": 4.278, "highest_filled_state_shares": {"Si": 0.0, "O": 0.94, "Hf": 0.03, "Ga": 0.02, "Pr": 0.0}, "lowest_empty_state_shares": {"Si": 0.0, "O": 0.4, "Hf": 0.6, "Ga": 0.01, "Pr": 0.0}, "threshold_shift_V": -1.59, "largest_force_left_eV_per_angstrom": 0.112, "dopants": {"Ga": {"effective_coordination_number": 4.01, "oxygen_bond_angstrom": 1.858, "share_of_its_oxygens_on_Si": 0.57, "share_of_its_oxygens_on_Hf": 0.65}, "Pr": {"effective_coordination_number": 4.95, "oxygen_bond_angstrom": 2.358, "share_of_its_oxygens_on_Si": 0.45, "share_of_its_oxygens_on_Hf": 0.64}}, "Si_O_Si_bridges": 37, "oxygens_on_one_Si": 22, "O_O_bonds": 0}, "structure_from_the_learned_potentials": {"cell_angstrom": [10.5, 10.5, 29.0], "elements": "Si O Si Si Si O O Si O O Si O O O O O Si O Si O O O O Si O Si Si O O O O Si O O O Si Si Si O O O Si Si Si Si O Si O O O O O O Si O O Si O O O O O O O O O Si O O Si O O Hf Hf O O O O Hf O Hf O O O O O O O Hf O O O O Hf Hf O O O Hf Hf O O Hf Hf O O O Hf O O O O O O O Hf Hf O Hf O O O O O O O O Hf O Hf O Hf Hf O O Hf O Hf O Hf O Hf Hf O Ga O Pr O O Pr Ga O O O O Ga O Ga Ga Ga O O O O", "tags": "00010100000110000111010101100011010000111011011010101100001101001110101121222121112211121121222212212221221122112221221111221112121121122122111111111111111111111111", "positions_angstrom": [[4.517, 4.554, 6.259], [3.075, 4.313, 6.952], [4.161, 9.939, 6.276], [6.509, 8.889, 14.609], [8.043, 7.101, 6.342], [4.06, 0.812, 10.375], [4.951, 3.144, 5.603], [3.866, 0.668, 8.757], [1.1, 3.578, 8.619], [8.564, 9.489, 8.708], [5.426, 1.963, 6.62], [8.151, 0.932, 10.427], [2.885, 1.793, 12.996], [9.339, 2.092, 8.347], [1.422, 2.11, 6.512], [8.844, 5.83, 5.745], [1.598, 0.598, 7.093], [1.994, 7.797, 18.382], [2.601, 8.591, 12.394], [6.703, 9.114, 10.469], [9.036, 8.365, 6.404], [6.444, 4.148, 11.519], [6.899, 2.22, 7.185], [1.569, 4.428, 15.868], [2.257, 0.732, 8.571], [5.374, 5.316, 11.13], [8.126, 9.794, 10.228], [7.51, 6.721, 7.839], [4.508, 1.939, 7.974], [8.569, 0.456, 6.45], [1.058, 4.854, 12.389], [10.495, 9.957, 12.057], [5.689, 4.797, 7.366], [5.777, 1.712, 12.356], [2.621, 10.382, 6.057], [6.006, 6.187, 8.138], [9.541, 4.578, 6.461], [8.461, 1.982, 6.966], [3.91, 4.652, 11.056], [5.789, 5.989, 9.696], [9.266, 9.259, 11.258], [9.264, 9.726, 7.24], [6.751, 2.967, 12.564], [7.657, 3.033, 15.332], [1.624, 3.633, 7.066], [1.373, 9.253, 11.558], [2.8, 1.888, 14.652], [5.227, 0.574, 5.805], [5.584, 6.531, 12.166], [0.638, 4.596, 6.202], [1.819, 4.966, 17.384], [5.017, 7.252, 7.417], [5.738, 7.536, 15.011], [1.058, 6.137, 13.355], [9.304, 4.631, 8.094], [4.519, 5.859, 5.268], [5.155, 7.275, 5.791], [0.322, 10.137, 7.285], [8.077, 8.541, 14.873], [2.33, 7.098, 12.885], [6.736, 7.377, 5.407], [1.379, 5.668, 14.887], [4.384, 8.617, 5.37], [4.37, 9.854, 7.916], [9.867, 3.249, 10.547], [0.01, 1.068, 11.629], [9.16, 1.897, 11.244], [8.979, 3.137, 5.944], [10.241, 7.041, 13.441], [10.008, 3.449, 8.979], [3.953, 8.884, 11.52], [0.569, 8.787, 15.963], [3.733, 2.903, 22.212], [3.729, 4.125, 18.152], [8.976, 1.492, 21.726], [3.735, 1.531, 23.686], [1.985, 4.021, 21.909], [3.681, 0.128, 19.888], [0.234, 2.906, 22.207], [5.96, 9.44, 13.142], [5.366, 1.313, 19.587], [2.027, 2.698, 18.226], [5.481, 1.492, 21.726], [3.73, 6.79, 23.657], [8.92, 2.076, 14.922], [7.897, 4.33, 16.239], [9.451, 10.465, 17.383], [1.988, 9.278, 21.898], [5.353, 6.607, 19.624], [6.947, 2.086, 16.476], [7.233, 4.351, 23.73], [0.489, 5.499, 19.647], [3.73, 4.348, 23.732], [0.236, 8.161, 22.178], [5.481, 5.499, 23.296], [8.982, 4.018, 21.915], [7.235, 7.478, 19.913], [3.739, 9.587, 23.716], [8.986, 0.236, 23.304], [0.357, 9.039, 18.24], [5.481, 4.019, 21.92], [0.235, 4.351, 23.725], [7.236, 8.157, 22.182], [4.363, 0.417, 12.355], [0.232, 6.791, 23.65], [5.479, 6.746, 21.704], [3.798, 2.677, 20.102], [9.154, 6.62, 19.591], [5.49, 9.275, 21.901], [1.985, 6.75, 21.7], [5.104, 2.556, 17.917], [7.324, 0.096, 19.461], [7.23, 1.533, 23.687], [0.237, 9.588, 23.716], [0.235, 1.532, 23.677], [8.987, 1.179, 19.598], [3.737, 8.158, 22.179], [7.23, 6.791, 23.658], [7.234, 3.659, 18.044], [5.233, 7.726, 17.926], [9.274, 2.4, 17.946], [5.186, 10.498, 17.924], [8.977, 6.747, 21.7], [7.24, 9.588, 23.721], [7.224, 2.607, 19.911], [3.505, 5.497, 19.587], [0.12, 8.008, 20.097], [1.985, 5.499, 23.288], [4.214, 5.338, 16.623], [7.23, 2.905, 22.213], [0.214, 2.668, 20.093], [10.184, 1.469, 16.226], [8.983, 5.499, 23.291], [1.992, 10.379, 17.931], [5.859, 4.907, 18.734], [5.488, 0.237, 23.305], [1.989, 1.494, 21.724], [0.243, 3.908, 18.44], [8.985, 9.276, 21.899], [1.988, 0.237, 23.302], [6.32, 10.096, 15.66], [1.997, 1.26, 19.608], [3.61, 9.145, 18.392], [3.872, 7.996, 20.11], [9.849, 8.411, 14.574], [1.582, 0.971, 15.325], [2.165, 3.374, 11.247], [0.197, 0.102, 19.694], [4.198, 1.222, 15.065], [7.321, 9.1, 17.633], [2.145, 9.547, 15.381], [8.308, 2.559, 12.398], [10.334, 9.931, 13.638], [2.926, 9.607, 13.648], [0.278, 3.484, 16.244], [5.739, 8.23, 11.704], [2.64, 3.407, 15.159], [1.987, 6.581, 19.777], [4.512, 7.063, 16.23], [5.408, 1.066, 16.407], [8.772, 4.822, 18.75], [9.244, 7.754, 17.947], [6.666, 3.4, 14.114], [3.472, 8.678, 16.296]]}, "structure_after_r2SCAN": {"cell_angstrom": [10.5, 10.5, 29.0], "elements": "Si O Si Si Si O O Si O O Si O O O O O Si O Si O O O O Si O Si Si O O O O Si O O O Si Si Si O O O Si Si Si Si O Si O O O O O O Si O O Si O O O O O O O O O Si O O Si O O Hf Hf O O O O Hf O Hf O O O O O O O Hf O O O O Hf Hf O O O Hf Hf O O Hf Hf O O O Hf O O O O O O O Hf Hf O Hf O O O O O O O O Hf O Hf O Hf Hf O O Hf O Hf O Hf O Hf Hf O Ga O Pr O O Pr Ga O O O O Ga O Ga Ga Ga O O O O", "tags": "00010100000110000111010101100011010000111011011010101100001101001110101121222121112211121121222212212221221122112221221111221112121121122122111111111111111111111111", "positions_angstrom": [[4.517, 4.554, 6.259], [3.075, 4.313, 6.952], [4.161, 9.939, 6.276], [6.607, 8.975, 14.616], [8.043, 7.101, 6.342], [4.072, 0.825, 10.371], [4.951, 3.144, 5.603], [3.866, 0.668, 8.757], [1.1, 3.578, 8.619], [8.564, 9.489, 8.708], [5.426, 1.963, 6.62], [8.167, 0.915, 10.433], [2.963, 1.871, 13.001], [9.339, 2.092, 8.347], [1.422, 2.11, 6.512], [8.844, 5.83, 5.745], [1.598, 0.598, 7.093], [2.142, 7.968, 18.403], [2.648, 8.638, 12.38], [6.745, 9.075, 10.493], [9.036, 8.365, 6.404], [6.497, 4.175, 11.508], [6.899, 2.22, 7.185], [1.735, 4.546, 15.881], [2.257, 0.732, 8.571], [5.378, 5.303, 11.122], [8.153, 9.775, 10.239], [7.51, 6.721, 7.839], [4.508, 1.939, 7.974], [8.569, 0.456, 6.45], [1.079, 4.87, 12.456], [10.54, 9.965, 12.038], [5.689, 4.797, 7.366], [5.812, 1.762, 12.369], [2.621, 10.382, 6.057], [6.006, 6.187, 8.138], [9.541, 4.578, 6.461], [8.461, 1.982, 6.966], [3.942, 4.594, 11.025], [5.788, 5.987, 9.69], [9.319, 9.252, 11.243], [9.264, 9.726, 7.24], [6.802, 3.008, 12.567], [7.779, 3.162, 15.312], [1.624, 3.633, 7.066], [1.429, 9.295, 11.529], [2.916, 1.986, 14.659], [5.227, 0.574, 5.805], [5.537, 6.523, 12.16], [0.638, 4.596, 6.202], [1.97, 5.106, 17.391], [5.017, 7.252, 7.417], [5.788, 7.634, 14.941], [1.132, 6.185, 13.375], [9.304, 4.631, 8.094], [4.519, 5.859, 5.268], [5.155, 7.275, 5.791], [0.322, 10.137, 7.285], [8.166, 8.609, 14.93], [2.374, 7.139, 12.829], [6.736, 7.377, 5.407], [1.551, 5.78, 14.898], [4.384, 8.617, 5.37], [4.37, 9.854, 7.916], [9.877, 3.247, 10.543], [0.044, 1.074, 11.593], [9.179, 1.886, 11.236], [8.979, 3.137, 5.944], [10.311, 7.081, 13.502], [10.008, 3.449, 8.979], [4.014, 8.919, 11.53], [0.675, 8.9, 15.975], [3.894, 3.081, 22.202], [3.886, 4.273, 18.18], [9.137, 1.67, 21.717], [3.896, 1.708, 23.677], [2.146, 4.199, 21.9], [3.826, 0.303, 19.873], [0.395, 3.084, 22.198], [6.044, 9.505, 13.135], [5.518, 1.478, 19.582], [2.18, 2.854, 18.239], [5.642, 1.67, 21.716], [3.891, 6.968, 23.648], [9.067, 2.237, 14.902], [8.014, 4.471, 16.2], [9.564, 10.624, 17.395], [2.149, 9.455, 21.888], [5.513, 6.782, 19.614], [7.11, 2.2, 16.47], [7.394, 4.529, 23.721], [0.63, 5.669, 19.643], [3.89, 4.526, 23.723], [0.397, 8.338, 22.169], [5.642, 5.677, 23.286], [9.142, 4.196, 21.906], [7.387, 7.68, 19.893], [3.9, 9.764, 23.707], [9.147, 0.414, 23.294], [0.491, 9.196, 18.243], [5.642, 4.196, 21.911], [0.396, 4.529, 23.715], [7.397, 8.335, 22.173], [4.427, 0.446, 12.362], [0.393, 6.968, 23.64], [5.64, 6.924, 21.694], [3.974, 2.861, 20.091], [9.293, 6.787, 19.583], [5.651, 9.453, 21.892], [2.146, 6.928, 21.69], [5.256, 2.704, 17.89], [7.468, 0.268, 19.462], [7.391, 1.71, 23.678], [0.398, 9.766, 23.707], [0.396, 1.71, 23.668], [9.132, 1.348, 19.6], [3.898, 8.336, 22.17], [7.391, 6.969, 23.649], [7.381, 3.827, 18.031], [5.39, 7.878, 17.893], [9.42, 2.568, 17.94], [5.345, 10.653, 17.927], [9.138, 6.925, 21.691], [7.401, 9.765, 23.712], [7.384, 2.781, 19.894], [3.663, 5.684, 19.584], [0.258, 8.174, 20.09], [2.146, 5.677, 23.279], [4.352, 5.467, 16.633], [7.391, 3.082, 22.204], [0.357, 2.838, 20.084], [10.296, 1.625, 16.235], [9.144, 5.676, 23.281], [2.132, 10.535, 17.914], [6.007, 5.067, 18.744], [5.649, 0.414, 23.296], [2.15, 1.672, 21.715], [0.381, 4.078, 18.446], [9.146, 9.454, 21.889], [2.149, 0.414, 23.293], [6.423, 10.187, 15.664], [2.134, 1.415, 19.603], [3.763, 9.31, 18.38], [4.056, 8.185, 20.096], [9.937, 8.472, 14.614], [1.684, 1.082, 15.309], [2.152, 3.37, 11.292], [0.343, 0.27, 19.694], [4.308, 1.301, 15.06], [7.467, 9.26, 17.654], [2.246, 9.656, 15.394], [8.343, 2.545, 12.4], [10.381, 9.963, 13.616], [2.967, 9.664, 13.632], [0.434, 3.614, 16.25], [5.771, 8.226, 11.753], [2.789, 3.505, 15.174], [2.134, 6.736, 19.774], [4.631, 7.189, 16.231], [5.554, 1.199, 16.394], [8.916, 4.995, 18.722], [9.388, 7.91, 17.943], [6.746, 3.468, 14.11], [3.596, 8.819, 16.295]]}, "notes_on_the_results": {"known_limit": "Where our DFT code holds a lanthanide's 4f shell in the core, it uses pslibrary's PAW files with an added f projector. That projector was set by agreement with VASP, so a repeat in VASP isn't wholly independent. "}, "run_times": ["melt and quench of 2 cells with the learned potential PET-MAD, 64 runs (164 atoms): 2,189 to 5,315 s each on 4 vCPUs (AMD EPYC, Intel Xeon).", "r²SCAN relaxation in our DFT code, 127 runs (164 atoms): 112 to 1,288 s each on 16 vCPUs (AMD EPYC, Intel Xeon).", "HSE06 single point in our DFT code, 4 runs (164 atoms): 423 to 804 s each on 16 vCPUs (AMD EPYC, Intel Xeon).", "r²SCAN relaxation in our DFT code (164 atoms): 599 s on 16 vCPUs (AMD EPYC)."]}